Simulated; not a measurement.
{"material": "amorphous SiO₂/largely crystalline HfO₂ with an oxide layer of 75% Sn and 25% Mo", "family": "dipole layers between amorphous silica and largely crystalline hafnia", "design": {"dopant": "Sn", "codopant": "Mo", "share": 25}, "added_cations_1e14_per_cm2": {"Mo": 1.81, "Sn": 5.44}, "method": "Learned potentials made this structure. NEP89 quenched the two films, and PET-MAD relaxed them, and then, with every mass set to 25 u, melted the middle of the stack at 5000 K, held it at 3200 K for 4.5 ps, cooled it to 1400 K in 9 ps and then to 100 K, and relaxed it. r²SCAN at 500 eV (PAW, Γ point, dipole correction) then relaxed it for up to 12 steps, towards 0.12 eV/Å. Atoms tagged 0 stayed where the potentials put them, and those tagged 2 moved as one body. The undoped stacks' and crystalline oxides' values were calculated beforehand in the DFT code, with the same PAW files. A threshold shift is the vacuum step of a blank, which is the same stack with a layer of HfO₂, less this stack's.", "check_against_measurements": "This method missed its check: for six elements, differences between mean shifts were 0.32 V off, where 0.25 was allowed and predicting no change gives 0.44. That supports a large change's direction, and not its size. The other quantities are unchecked. No measured shift was compared for Mo. No measured shift was compared for Sn.", "limits": "There is no silicon channel, gate metal or fixed charge, and the layer was put at the interface by hand. The potentials have no explicit long-range electrostatics. PET-MAD's energies favour large dipoles more than r²SCAN's do, so it probably exaggerates differences between layers. The slab's free faces can set its gap. The melt's height is fixed by an assumed volume for each oxide, which the added thickness mostly repeats.", "note": "This is one small glass. Its step scatters from glass to glass by 0.6 to 1.2 V, depending on the layer, so only the mean of many is a prediction. A state's shares are as the DFT code divides it among the atoms, and another division would give other shares.", "zero_of_the_shifts": "The blank only adds HfO₂ to HfO₂, which should shift nothing, yet its vacuum step lies 0.26 ± 0.05 V from that of the stack with no layer, for an unknown cause. So the zero of these shifts is unsure by about that much, and those from the blank were mostly more negative than the measured ones. This layer's mean shift is negative from the blank and positive from the stack with no layer, so the calculation doesn't show which way it moves a threshold.", "threshold_shift_of_all_cells_V": {"mean": -0.128, "standard_error": 0.074, "cells": 120, "mean_from_the_stack_with_no_layer": 0.146}, "r2SCAN": {"vacuum_step_hafnia_less_silica_eV": -1.185, "slab_gap_eV": 2.221, "highest_filled_state_shares": {"O": 0.96, "Si": 0.0, "Hf": 0.04, "Sn": 0.01, "Mo": 0.0}, "lowest_empty_state_shares": {"O": 0.43, "Si": 0.0, "Hf": 0.03, "Sn": 0.09, "Mo": 0.44}, "threshold_shift_V": -0.51, "largest_force_left_eV_per_angstrom": 0.063, "dopants": {"Mo": {"effective_coordination_number": 4.02, "oxygen_bond_angstrom": 1.786, "share_of_its_oxygens_on_Si": 0.0, "share_of_its_oxygens_on_Hf": 0.56}, "Sn": {"effective_coordination_number": 4.97, "oxygen_bond_angstrom": 2.034, "share_of_its_oxygens_on_Si": 0.08, "share_of_its_oxygens_on_Hf": 0.64}}, "Si_O_Si_bridges": 47, "oxygens_on_one_Si": 2, "O_O_bonds": 0}, "structure_from_the_learned_potentials": {"cell_angstrom": [10.5, 10.5, 30.0], "elements": "O O O O O Si Si O O O O O O O Si O O Si O O O Si Si Si Si O O Si O O O Si O Si O O O O O O O Si O O O Si O Si O O Si Si O O Si O Si O O Si Si O O O Si O Si O O Si O Si O O O O Hf Hf O Hf Hf O O O O O O O O Hf O O Hf Hf O Hf O Hf Hf O O O Hf O Hf Hf O Hf O Hf O O O O Hf O Hf Hf O Hf O Hf O Hf O O O O O O O O O O O O O O O Hf Hf Hf O O O Sn Sn O O O O O O O O O O Sn O O O Sn Mo O O Mo O O Sn Sn", "tags": "00010000110000011110000101110100111110010010011010111110110100111001111021121221221111122221212221111121122211212212122211121112221211222121211211111111111111111111111111", "positions_angstrom": [[8.595, 2.858, 5.419], [7.49, 2.323, 7.729], [4.572, 2.184, 8.013], [4.38, 6.196, 12.27], [8.938, 7.068, 8.67], [7.246, 3.088, 6.32], [4.482, 1.883, 6.424], [7.182, 4.684, 6.603], [6.619, 2.398, 16.632], [4.659, 0.138, 9.717], [0.291, 10.341, 8.083], [3.583, 8.041, 5.967], [9.866, 8.601, 6.377], [5.073, 6.066, 6.531], [10.054, 2.414, 6.021], [7.752, 3.059, 11.874], [9.916, 4.635, 11.728], [4.461, 1.748, 9.613], [3.006, 2.092, 10.327], [5.875, 2.416, 5.74], [7.478, 7.368, 6.569], [3.532, 6.531, 6.571], [8.811, 2.454, 8.651], [4.483, 7.814, 12.005], [6.568, 6.095, 7.106], [8.731, 3.771, 9.546], [2.304, 9.717, 10.596], [2.553, 2.194, 11.914], [2.935, 6.519, 8.092], [3.388, 4.925, 10.182], [10.207, 0.818, 5.683], [3.209, 9.513, 6.555], [1.834, 5.62, 12.235], [10.043, 8.797, 11.88], [0.754, 9.559, 12.683], [2.937, 0.755, 12.624], [8.989, 1.149, 9.578], [2.65, 5.409, 5.757], [6.499, 6.269, 8.727], [5.621, 2.336, 10.61], [4.184, 0.282, 6.179], [2.167, 3.931, 6.298], [0.958, 5.72, 9.786], [8.343, 9.506, 8.196], [10.048, 2.59, 7.631], [7.649, 6.857, 9.722], [5.776, 2.086, 13.354], [9.527, 10.202, 9.093], [7.77, 5.73, 10.894], [0.786, 3.398, 5.595], [3.293, 5.055, 11.81], [2.307, 9.798, 12.223], [9.963, 9.398, 10.392], [4.315, 8.119, 10.396], [0.494, 5.8, 11.356], [2.064, 4.099, 7.933], [3.609, 9.411, 9.682], [3.273, 8.607, 12.768], [1.741, 9.798, 5.959], [8.485, 4.268, 11.053], [8.673, 8.107, 7.401], [3.147, 9.31, 8.157], [10.344, 7.221, 11.737], [5.886, 8.459, 12.544], [7.157, 9.19, 11.812], [3.262, 2.797, 5.894], [2.335, 5.307, 9.004], [7.299, 8.289, 10.433], [6.93, 0.321, 11.718], [6.538, 1.918, 11.918], [8.591, 9.007, 12.584], [0.245, 10.005, 6.493], [3.982, 2.725, 24.514], [5.143, 0.845, 18.914], [1.331, 1.277, 15.11], [1.54, 2.725, 24.575], [8.941, 1.009, 20.429], [2.69, 4.474, 24.149], [9.19, 7.974, 22.56], [1.151, 9.727, 19.118], [0.101, 6.223, 23.05], [9.23, 9.729, 24.511], [5.14, 6.183, 20.922], [2.581, 6.186, 20.842], [10.423, 0.934, 19.092], [5.111, 9.781, 20.948], [1.75, 2.933, 17.179], [9.23, 2.728, 24.513], [6.788, 2.726, 24.568], [2.688, 0.974, 24.148], [6.469, 0.976, 22.75], [7.776, 6.312, 20.614], [7.936, 4.476, 24.142], [3.789, 4.457, 20.448], [1.54, 9.722, 24.573], [0.103, 2.726, 23.045], [9.192, 0.982, 22.557], [1.13, 2.628, 19.405], [3.801, 0.952, 20.44], [7.604, 7.856, 18.635], [7.784, 2.716, 20.598], [4.439, 3.338, 18.54], [2.689, 7.973, 24.151], [2.175, 4.378, 19.21], [0.026, 4.19, 16.686], [5.351, 6.226, 23.04], [6.465, 4.476, 22.751], [7.936, 7.975, 24.143], [10.311, 6.346, 20.794], [6.297, 2.626, 19.037], [3.942, 0.976, 22.563], [9.56, 2.571, 17.045], [6.789, 6.227, 24.566], [3.982, 9.728, 24.52], [8.967, 7.996, 20.403], [3.94, 7.98, 22.564], [3.648, 7.927, 20.445], [7.939, 0.976, 24.14], [1.218, 0.975, 22.759], [0.104, 9.724, 23.044], [10.373, 9.593, 20.865], [8.754, 4.506, 20.414], [5.156, 2.743, 20.874], [5.352, 2.726, 23.042], [1.531, 5.64, 17.166], [2.562, 2.586, 20.806], [10.279, 2.764, 20.921], [1.216, 4.477, 22.763], [1.542, 6.224, 24.581], [3.985, 6.226, 24.517], [10.074, 8.242, 18.586], [6.79, 9.727, 24.568], [5.087, 8.176, 19.001], [2.594, 9.769, 20.557], [9.187, 4.482, 22.558], [3.938, 4.48, 22.561], [9.23, 6.225, 24.522], [7.814, 9.731, 20.479], [1.217, 7.97, 22.762], [6.343, 9.767, 19.057], [5.351, 9.727, 23.045], [6.193, 6.367, 19.15], [1.922, 9.915, 17.026], [6.467, 7.977, 22.752], [4.221, 5.773, 18.702], [5.516, 2.951, 15.091], [1.166, 6.137, 19.271], [8.684, 1.559, 14.486], [9.686, 10.192, 16.482], [8.06, 7.521, 15.388], [6.79, 4.694, 14.615], [7.105, 4.519, 18.969], [3.376, 3.538, 12.44], [0.956, 2.323, 12.253], [0.159, 4.026, 14.746], [7.055, 9.878, 17.015], [7.724, 1.116, 18.703], [8.675, 8.642, 17.058], [2.394, 1.059, 18.734], [2.093, 7.892, 19.029], [3.935, 1.272, 16.03], [10.435, 2.251, 13.974], [2.307, 1.085, 16.601], [10.192, 4.525, 18.913], [8.751, 5.293, 16.695], [7.38, 5.89, 15.794], [6.106, 6.177, 16.931], [4.065, 4.176, 15.552], [8.28, 1.147, 16.53], [3.318, 4.549, 17.354]]}, "structure_after_r2SCAN": {"cell_angstrom": [10.5, 10.5, 30.0], "elements": "O O O O O Si Si O O O O O O O Si O O Si O O O Si Si Si Si O O Si O O O Si O Si O O O O O O O Si O O O Si O Si O O Si Si O O Si O Si O O Si Si O O O Si O Si O O Si O Si O O O O Hf Hf O Hf Hf O O O O O O O O Hf O O Hf Hf O Hf O Hf Hf O O O Hf O Hf Hf O Hf O Hf O O O O Hf O Hf Hf O Hf O Hf O Hf O O O O O O O O O O O O O O O Hf Hf Hf O O O Sn Sn O O O O O O O O O O Sn O O O Sn Mo O O Mo O O Sn Sn", "tags": "00010000110000011110000101110100111110010010011010111110110100111001111021121221221111122221212221111121122211212212122211121112221211222121211211111111111111111111111111", "positions_angstrom": [[8.595, 2.858, 5.419], [7.49, 2.323, 7.729], [4.572, 2.184, 8.013], [4.463, 6.193, 12.238], [8.938, 7.068, 8.67], [7.246, 3.088, 6.32], [4.482, 1.883, 6.424], [7.182, 4.684, 6.603], [7.169, 2.52, 16.303], [4.764, 0.086, 9.673], [0.291, 10.341, 8.083], [3.583, 8.041, 5.967], [9.866, 8.601, 6.377], [5.073, 6.066, 6.531], [10.054, 2.414, 6.021], [7.912, 3.01, 11.763], [9.985, 4.652, 11.71], [4.594, 1.696, 9.562], [3.17, 2.078, 10.256], [5.875, 2.416, 5.74], [7.478, 7.368, 6.569], [3.532, 6.531, 6.571], [8.811, 2.454, 8.651], [4.542, 7.811, 11.986], [6.568, 6.095, 7.106], [8.793, 3.817, 9.481], [2.37, 9.712, 10.57], [2.724, 2.187, 11.814], [2.935, 6.519, 8.092], [3.416, 4.924, 10.152], [10.207, 0.818, 5.683], [3.209, 9.513, 6.555], [1.924, 5.616, 12.213], [10.112, 8.817, 11.877], [0.826, 9.6, 12.655], [3.07, 0.749, 12.544], [8.99, 1.153, 9.579], [2.65, 5.409, 5.757], [6.499, 6.269, 8.727], [5.808, 2.299, 10.465], [4.184, 0.282, 6.179], [2.167, 3.931, 6.298], [0.979, 5.746, 9.787], [8.343, 9.506, 8.196], [10.048, 2.59, 7.631], [7.664, 6.834, 9.711], [5.954, 2.049, 13.172], [9.527, 10.202, 9.093], [7.82, 5.72, 10.886], [0.786, 3.398, 5.595], [3.378, 5.052, 11.78], [2.383, 9.805, 12.191], [9.987, 9.399, 10.384], [4.364, 8.1, 10.377], [0.571, 5.819, 11.368], [2.064, 4.099, 7.933], [3.671, 9.394, 9.66], [3.328, 8.6, 12.747], [1.741, 9.798, 5.959], [8.575, 4.28, 11.0], [8.673, 8.107, 7.401], [3.147, 9.31, 8.157], [10.444, 7.245, 11.762], [5.945, 8.458, 12.528], [7.224, 9.158, 11.781], [3.262, 2.797, 5.894], [2.335, 5.307, 9.004], [7.329, 8.258, 10.415], [7.052, 0.271, 11.598], [6.719, 1.871, 11.759], [8.649, 8.983, 12.566], [0.245, 10.005, 6.493], [4.668, 2.837, 24.027], [5.785, 0.955, 18.432], [1.768, 1.504, 14.762], [2.226, 2.836, 24.088], [9.604, 1.119, 19.955], [3.376, 4.586, 23.662], [9.876, 8.085, 22.073], [1.801, 9.839, 18.637], [0.787, 6.335, 22.563], [9.917, 9.841, 24.024], [5.804, 6.289, 20.437], [3.228, 6.331, 20.38], [11.072, 1.063, 18.602], [5.789, 9.905, 20.454], [2.311, 3.078, 16.782], [9.916, 2.84, 24.026], [7.475, 2.838, 24.08], [3.375, 1.086, 23.661], [7.156, 1.088, 22.262], [8.434, 6.432, 20.141], [8.622, 4.587, 23.655], [4.44, 4.587, 19.986], [2.226, 9.834, 24.086], [0.789, 2.837, 22.557], [9.878, 1.094, 22.07], [1.784, 2.753, 18.971], [4.46, 1.074, 19.964], [8.266, 7.965, 18.167], [8.434, 2.808, 20.115], [5.04, 3.476, 18.079], [3.375, 8.084, 23.663], [2.787, 4.529, 18.788], [0.576, 4.304, 16.299], [6.037, 6.338, 22.553], [7.152, 4.588, 22.264], [8.622, 8.087, 23.655], [10.967, 6.446, 20.303], [6.921, 2.746, 18.555], [4.628, 1.088, 22.076], [10.145, 2.627, 16.444], [7.476, 6.338, 24.079], [4.669, 9.84, 24.033], [9.625, 8.103, 19.93], [4.627, 8.092, 22.076], [4.312, 8.038, 19.964], [8.625, 1.088, 23.653], [1.904, 1.087, 22.272], [0.791, 9.835, 22.557], [11.054, 9.694, 20.364], [9.38, 4.602, 19.963], [5.813, 2.862, 20.386], [6.038, 2.837, 22.554], [2.098, 5.782, 16.738], [3.228, 2.707, 20.342], [10.926, 2.865, 20.457], [1.902, 4.588, 22.276], [2.228, 6.335, 24.094], [4.671, 6.338, 24.03], [10.74, 8.315, 18.099], [7.476, 9.838, 24.081], [5.752, 8.286, 18.526], [3.266, 9.891, 20.053], [9.873, 4.594, 22.071], [4.624, 4.592, 22.073], [9.917, 6.337, 24.035], [8.488, 9.834, 20.007], [1.904, 8.082, 22.274], [6.985, 9.876, 18.614], [6.037, 9.839, 22.558], [6.85, 6.482, 18.67], [2.527, 10.066, 16.52], [7.153, 8.089, 22.264], [4.84, 5.927, 18.253], [5.947, 3.017, 14.84], [1.806, 6.299, 18.801], [9.001, 1.576, 14.113], [10.278, 10.279, 16.028], [8.771, 7.532, 14.956], [7.353, 4.7, 14.231], [7.724, 4.631, 18.525], [3.513, 3.532, 12.385], [1.118, 2.341, 11.99], [0.559, 4.22, 14.344], [7.659, 9.948, 16.538], [8.366, 1.206, 18.239], [9.301, 8.711, 16.569], [3.03, 1.185, 18.251], [2.773, 8.023, 18.533], [4.479, 1.512, 15.574], [10.707, 2.405, 13.739], [2.849, 1.256, 16.159], [10.796, 4.561, 18.463], [9.264, 5.312, 16.351], [7.98, 5.932, 15.35], [6.714, 6.294, 16.472], [4.627, 4.413, 15.156], [8.804, 1.189, 16.133], [3.889, 4.727, 16.944]]}, "run_times": ["melt and quench of 2 cells with the learned potential PET-MAD, 64 runs (170 atoms): 3,435 to 5,877 s each on 4 vCPUs (AMD EPYC, Intel Xeon).", "r²SCAN relaxation, 128 runs (170 atoms): 149 to 1,060 s each on 16 vCPUs (AMD EPYC, Intel Xeon).", "HSE06 single point, 3 runs (170 atoms): 478 to 799 s each on 16 vCPUs (AMD EPYC, Intel Xeon)."]}